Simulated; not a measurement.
{"formula": "Cu2GeO4", "space_group": "I4_1/amd", "property": "core-level shift in X-ray photoemission", "of": {"line": "O 1s", "reference": "IrO₂, in space group 136"}, "method": {"name": "r²SCAN without spin–orbit coupling, with a core electron taken out of one atom in a supercell of 112 atoms, and the valence electrons relaxed (ΔSCF). Our own script subtracts the reference crystal's result", "program": "VASP 6.6.1, with our DFT code and pydefect 0.10.1 for a charged supercell's images", "known_error": "Our only tests on magnets were ten lines of Fe, Co, Ni, NiO, Co₃Sn₂S₂, CuBi₂O₄ and VN (to which r²SCAN gives moments), of which divalent Cu's lay 1.5 eV below the measured one, and the others from 0.7 below to 0.4 above, while in ionic oxides without moments most lines were about 1 eV too high."}, "notes": ["The spins were started in the crystal's antiferromagnetic order. The reference, IrO₂, is calculated with no moments allowed, so any shift includes what the moments themselves do.", "The hole leaves the supercell charged. The screening part includes a correction of +0.37 eV for its periodic images, with the electrons' permittivity of 4.1 to 6.0 that our DFT code gives in PBEsol+U.", "Counted from the valence band's top, as the known error's measurements of such crystals are too, a shift tells as much of that top as of the atom's charge. Counted from the Fermi level, as most spectra are, the line would lie higher by up to that top's real distance from the conduction band. The top is r²SCAN's, whose error differs between kinds of state, so a small shift between two crystals with unlike tops may be the functional's.", "A positive shift is a higher binding energy than the reference's. The initial-state part is from the level's depth in the ground state, and the screening part is positive where the hole is screened less well than in the reference. Satellites, vibrations and surfaces are left out.", "The level's depth is from the crystal's own cell, and the screening part from two runs of the supercell with the same settings, with the hole and without. There the hole's atom is a species of its own, and the others may have softer PAW files.", "The reference was calculated at its measured structure.", "The remaining notes are on the crystal's structure and ground state.", "r²SCAN can choose the wrong magnetic order, or give one to a crystal that really has none."], "caution": "The crystal's structure or ground state is in some doubt; see the notes after the results.", "values": {"binding_energy_from_the_valence_band_top_eV": 529.29, "binding_energy_shift_eV": -0.71, "initial_state_part_eV": -2.05, "screening_part_eV": 1.34, "counted_from": "the valence band's top", "reference_counted_from": "the Fermi level"}, "structure": {"origin_choice": 2, "cell": {"a": 5.557, "c": 9.805}, "sites": [["Cu", "8c", 0, 0, 0], ["Ge", "4b", 0, 0.25, 0.375], ["O", "16h", 0, 0.0094, 0.73]], "relaxed_in": "r²SCAN", "starting_structure": "a calculated one from the Materials Project"}, "ground_state": {"method": "r²SCAN", "program": "our DFT code", "energy_above_hull_meV_per_atom": 42, "magnetic_order": "antiferromagnetic"}, "notes_on_the_results": {"notes": ["The remaining notes are on the crystal's structure and ground state.", "Without a U, the gap in r²SCAN of a compound with moments on an open d shell can be several times too narrow."]}, "run_times": {"this_property": ["Our DFT code, PBEsol+U DFPT permittivity and Born charges with their ground state (28 atoms, 60 k-points, 160-point k-mesh for the field's response in a reduced basis, spin-polarised): 8.9 min on 16 vCPUs (AMD EPYC).", "pydefect, image-charge correction: 2 s on 4 vCPUs (Intel Xeon).", "Its runs, timed or not, include those on its reference."]}}